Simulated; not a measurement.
{"formula": "Ge4Se3S", "space_group": "P-1", "property": "a dopant's or impurity's charge states, levels and formation energy", "of": {"defect": "interstitial Ag"}, "series": ["Guests between the atoms in Ge4Se3S (P-1)", "Ag between the atoms in different crystals"], "results": {"r²SCAN+rVV10": {"method": {"name": "r²SCAN+rVV10 supercell at one k-point, searched from several starting structures in PBEsol, corrected for its size, and set against HSE06's band edges, with the energies of the states that are stable or nearly so from a larger supercell of 144 atoms at four k-points", "program": "VASP 6.6.1 for the supercells and the alignment of the band edges, and our DFT code for the host's permittivities, gap in HSE06 and competing phases, with our own scripts for the search, the relaxations and the size correction", "known_error": "As it's run here, against 10 measured levels of interstitials (all in Si or Ge), this method was 0.08 eV off on average, or 7% of the gap (18% at worst), where guessing mid-gap is 27% off. Any that it didn't find in the gap (2) count as at its edge. That passed our mark. As it's run here, against 33 measured levels of 4d and 5d metals on a site (21 in Si or Ge), this method was 0.18 eV off on average, or 14% of the gap (35% at worst), and mostly too high, where guessing mid-gap is 26% off. Any that it didn't find in the gap (5) count as at its edge. That passed our mark. The tests of the method as it's run here weren't blind: the calculation, and our rules for which values count, were refined after results on those cases had been seen, though nothing was fitted to them. Formation energies were checked only for 8 interstitial 3d metals in Si, and were 0.43 eV (16%) from measured ones on average, and mostly too low.", "formation_energies": "They are VASP's, all lowered by 0.01 eV, which is our DFT code's difference from it on single points at a charge of +1, each with its own elements. That is because VASP's PAW files here are lighter."}, "values": {"host_band_gap_in_HSE06_eV": 1.46, "stable_charges": [1, -1], "transition_levels": [{"charges": "+1/-1", "above_valence_band_eV": 0.95, "below_conduction_band_eV": 0.5}], "formation_energy_with_fermi_level_at_valence_band_top_eV": {"+2": 0.65, "+1": 0.5, "-1": 2.4}, "formation_energy_with_fermi_level_in_mid_gap_eV": 1.22, "growth_for_these_energies": {"favours_the_defect": "most", "chemical_potentials_from_elements_at_0_K_eV": {"Ag": 0.0}, "in_equilibrium_with": ["elemental Ag"]}}, "bader_charges": {"method": "Bader's partition of r²SCAN+rVV10's density in our DFT code, on VASP's structures and spins, in units of e. They are usually much smaller than formal charges.", "by_the_cell's_charge": {"+1": {"guest": 0.2, "nearest_neighbours": [{"element": "Ge", "count": 3, "mean_charge": 0.71, "in_the_perfect_crystal": 0.71}, {"element": "Se", "count": 3, "mean_charge": -0.67, "in_the_perfect_crystal": -0.68}]}, "−1": {"guest": 0.16, "nearest_neighbours": [{"element": "Ge", "count": 2, "mean_charge": 0.55, "in_the_perfect_crystal": 0.74}, {"element": "S", "count": 2, "mean_charge": -0.87, "in_the_perfect_crystal": -0.86}]}}}, "second_code": {"method": "Our DFT code repeated the stable states in r²SCAN+rVV10 as single points on VASP's structures and spins, with its own PAW files and its own energies of the elements. It then searched each for a lower electronic state, with the spin free and the atoms held. The structures, the band edges, any change in a larger supercell and any hydrogen-like estimate are taken from the first calculation, so those aren't checked.", "levels_above_valence_band": {"(+1/−1)": {"VASP_eV": 0.95, "dft_eV": 0.97, "difference_as_percent_of_the_gap": 1.0}}, "formation_energy_from_the_elements_in_mid_gap": {"VASP_eV": 1.24, "dft_eV": 1.22, "difference_as_percent": -1.1}, "search_by_charge": {"+1": "It found no state more than 0.05 eV lower.", "−1": "It found no state more than 0.05 eV lower."}}}, "HSE06": {"method": {"name": "HSE06 supercell at one k-point, with the atoms relaxed from where r²SCAN+rVV10 left them after a search in PBEsol, and corrected for its size, with r²SCAN+rVV10's changes of energy in a larger supercell of 144 atoms at four k-points", "program": "Our DFT code, after the semilocal runs in VASP 6.6.1, with our own scripts for the search, the relaxations and the size correction", "known_error": "As it's run here, against 9 measured levels of interstitials (all in Si or Ge), this method was 0.13 eV off on average, or 12% of the gap (28% at worst), where guessing mid-gap is 26% off. Any that it didn't find in the gap (2) count as at its edge. That missed our pass mark, since it lacked over a fifth of the levels. It gave no value for 1 more. As it's run here, against 33 measured levels of 4d and 5d metals on a site (21 in Si or Ge), this method was 0.12 eV off on average, or 10% of the gap (32% at worst), and mostly too high, where guessing mid-gap is 26% off. Any that it didn't find in the gap (6) count as at its edge. That passed our mark. The tests of the method as it's run here weren't blind: the calculation, and our rules for which values count, were refined after results on those cases had been seen, though nothing was fitted to them."}, "values": {"host_band_gap_eV": 1.46, "stable_charges": [1, -1], "transition_levels": [{"charges": "+1/-1", "above_valence_band_eV": 1.02, "below_conduction_band_eV": 0.44}]}}, "DD-RSH-CAM": {"method": {"name": "DD-RSH-CAM supercell at one k-point, with the atoms relaxed from where r²SCAN+rVV10 left them after a search in PBEsol, and corrected for its size, with r²SCAN+rVV10's changes of energy in a larger supercell of 144 atoms at four k-points", "program": "Our DFT code, after the semilocal runs in VASP 6.6.1, with our own scripts for the search, the relaxations and the size correction", "known_error": "As it's run here, against 9 measured levels of interstitials (all in Si or Ge), this method was 0.23 eV off on average, or 20% of the gap (54% at worst), and mostly too high, where guessing mid-gap is 26% off. Any that it didn't find in the gap (2) count as at its edge. That missed our pass mark, since it lacked over a fifth of the levels. It gave no value for 1 more. As it's run here, against 31 measured levels of 4d and 5d metals on a site (21 in Si or Ge), this method was 0.17 eV off on average, or 13% of the gap (32% at worst), and mostly too high, where guessing mid-gap is 25% off. Any that it didn't find in the gap (6) count as at its edge. That passed our mark. It gave no value for 2 more. The tests of the method as it's run here weren't blind: the calculation, and our rules for which values count, were refined after results on those cases had been seen, though nothing was fitted to them."}, "values": {"host_band_gap_eV": 1.41, "stable_charges": [1, -1], "transition_levels": [{"charges": "+1/-1", "above_valence_band_eV": 1.02, "below_conduction_band_eV": 0.4}]}}}, "formation_energy_from_the_elements_in_mid_gap": {"about": "The guest comes from its element at 0 K, and any atom that it replaces returns to its own, so no compound limits their chemical potentials. The Fermi level is in the middle of HSE06's gap, and each method has its own lowest charge there. The elements have r²SCAN's structures and magnetic orders in each method, but for weak moments and moves worth under 0.05 eV, and any change that r²SCAN found in a larger supercell is added in each. Unless it's noted otherwise, the r²SCAN and rev-vdW-DF2 values are VASP's, shifted by our DFT code's difference from it on single points in r²SCAN. The HSE06 value comes from the same code and supercells as its levels, with no dispersion forces. The rev-vdW-DF2 value comes from single points in VASP on r²SCAN's structures and spins, at each charge within 0.5 eV of the lowest in r²SCAN. HSE06's and rev-vdW-DF2's formation energies haven't been checked against measurements.", "r²SCAN+rVV10": {"program": "VASP, shifted towards our DFT code", "charge": 1, "energy_eV": 1.22}, "HSE06": {"program": "our DFT code", "charge": 1, "energy_eV": 1.13, "by_charge_with_fermi_level_at_valence_band_top_eV": {"+1": 0.4, "−1": 2.44}}, "rev-vdW-DF2": {"program": "VASP, shifted towards our DFT code", "charge": 1, "energy_eV": 1.24}, "agreement": {"on_the_sign": "they agree", "spread_eV": 0.11, "spread_as_percent_of_the_mean_size": 9}}, "explaining_quantities": {"about": "These are for the first supercell, and the charges that came out stable, except those whose energy is only an estimate. Each functional relaxes from the last one's structure, and stops once it's predicted to gain under 8 meV more (16 in r²SCAN, after its first step), so distances may be a few hundredths of an Å off its own minimum, or still the last one's. One k-point can split bonds that should be equal, by as much as 6% for a soft centre in a narrow gap, and so a splitting of that size doesn't show a real distortion. A guest's move off its site may be false too. Orbitals are Kohn–Sham ones at the supercell's one k-point, which misses the band edges, and count from that functional's own valence-band top with no correction for the cell's charge, so they aren't transition levels. The nearest atoms needn't all be bonded.", "host_band_edges_on_r²SCAN+rVV10's_structure_with_the_mean_potentials_aligned": {"r²SCAN+rVV10": {"valence_band_top_eV": 0.0, "conduction_band_bottom_eV": 1.1}, "HSE06": {"valence_band_top_eV": -0.16, "conduction_band_bottom_eV": 1.3}}, "host_static_permittivity_in_r²SCAN_principal_values": [17.0, 17.6, 21.9], "r²SCAN+rVV10": {"moments_and_shares": "within VASP's atomic spheres", "by_charge": {"+1": {"nearest_atoms_Å": {"Ge": [2.44, 2.82, 2.92], "Se": [2.6, 2.63, 2.64]}, "largest_move_of_a_host_atom_Å": 0.48, "the_cell's_moment_μB": 0, "highest_filled_orbital": {"eV": -0.11, "percent_on_the_guest": 4}, "lowest_empty_orbital": {"eV": 1.16, "percent_on_the_guest": 3}}, "-1": {"nearest_atoms_Å": {"S": [2.47, 2.54], "Ge": [2.48, 2.62]}, "largest_move_of_a_host_atom_Å": 1.31, "the_cell's_moment_μB": 0, "highest_filled_orbital": {"eV": 0.26, "percent_on_the_guest": 11}, "lowest_empty_orbital": {"eV": 1.17, "percent_on_the_guest": 1}}}}, "HSE06": {"moments_and_shares": "Hirshfeld's and Voronoi's, in our DFT code", "by_charge": {"+1": {"nearest_atoms_Å": {"Ge": [2.47, 2.85, 2.94], "Se": [2.59, 2.64, 2.65]}, "largest_move_of_a_host_atom_Å": 0.45, "the_cell's_moment_μB": 0, "highest_filled_orbital": {"eV": -0.11, "percent_on_the_guest": 2}, "lowest_empty_orbital": {"eV": 1.54, "percent_on_the_guest": 2}}, "-1": {"nearest_atoms_Å": {"S": [2.48, 2.53], "Ge": [2.5, 2.66]}, "largest_move_of_a_host_atom_Å": 1.29, "the_cell's_moment_μB": 0, "highest_filled_orbital": {"eV": 0.25, "percent_on_the_guest": 8}, "lowest_empty_orbital": {"eV": 1.54, "percent_on_the_guest": 1}}}}, "DD-RSH-CAM": {"moments_and_shares": "Hirshfeld's and Voronoi's, in our DFT code", "by_charge": {"+1": {"nearest_atoms_Å": {"Ge": [2.49, 2.85, 2.94], "Se": [2.61, 2.65, 2.66]}, "largest_move_of_a_host_atom_Å": 0.46, "the_cell's_moment_μB": 0, "highest_filled_orbital": {"eV": -0.11, "percent_on_the_guest": 2}, "lowest_empty_orbital": {"eV": 1.5, "percent_on_the_guest": 2}}, "-1": {"nearest_atoms_Å": {"S": [2.5, 2.55], "Ge": [2.53, 2.67]}, "largest_move_of_a_host_atom_Å": 1.32, "the_cell's_moment_μB": 0, "highest_filled_orbital": {"eV": 0.28, "percent_on_the_guest": 8}, "lowest_empty_orbital": {"eV": 1.49, "percent_on_the_guest": 1}}}}}, "structure": {"host": {"relaxed_in": "r²SCAN+rVV10", "relaxed_by": "our DFT code", "cell": {"a": 5.879, "b": 5.879, "c": 11.485, "alpha": 101.76, "beta": 102.22, "gamma": 100.71}, "sites": [["Ge", "2i", 0.1277, 0.246, 0.1248], ["Ge", "2i", 0.2418, 0.616, 0.6208], ["Ge", "2i", 0.2437, 0.8702, 0.3798], ["Ge", "2i", 0.3627, 0.2547, 0.8678], ["Se", "2i", 0.2075, 0.697, 0.1512], ["Se", "2i", 0.2975, 0.8064, 0.8498], ["Se", "2i", 0.3033, 0.2989, 0.3545], ["S", "2i", 0.1889, 0.2112, 0.6502]], "starting_structure": "an ordered model of a disordered alloy, made by putting other elements into a structure from the Materials Project or the Crystallography Open Database and relaxing it with the learned potential PET-OMat"}, "defect_in_r²SCAN+rVV10": {"supercell_vectors_Å": [[-11.759, 0.017, -0.021], [3.539, -2.952, -10.849], [-3.71, -11.548, 0.007]], "the_16_nearest_atoms_from_the_guest_by_charge_Å": {"+1": [["Ge", -1.68, 1.42, 1.06], ["Se", 0.69, -0.53, -2.45], ["Se", 2.09, 0.7, 1.43], ["Se", -0.28, -2.21, 1.41], ["Ge", -1.8, -0.92, -1.97], ["Ge", 0.56, 2.0, -2.05], ["Ge", 2.26, -1.86, 1.17], ["Se", -1.0, 0.86, 3.49], ["Se", -2.76, 2.3, -2.03], ["Ge", -3.71, -1.69, 1.0], ["Ge", 1.0, 3.99, 1.05], ["Se", -4.03, 0.85, 1.29], ["Ge", -0.96, -1.69, 3.88], ["Se", -1.58, 3.83, 1.33], ["Se", -1.64, -3.44, -2.11], ["Se", 3.09, 2.29, -2.09]], "-1": [["S", 0.79, -1.37, -1.9], ["Ge", -2.04, -0.46, 1.34], ["S", 1.95, 0.34, 1.59], ["Ge", -0.61, 2.23, -1.22], ["Se", -0.68, -2.81, 1.51], ["Ge", -2.93, -0.73, -1.41], ["Ge", 1.61, 2.69, 1.28], ["Ge", 3.15, -0.91, -1.49], ["Se", 2.94, 1.66, -1.67], ["Se", -3.07, 1.79, -1.67], ["Se", -1.44, 0.31, 3.72], ["Se", -1.89, 3.2, 1.51], ["Ge", 0.7, -3.74, -1.39], ["Ge", 2.56, -2.92, 1.28], ["Se", -0.05, 1.7, -3.76], ["Ge", 0.11, -0.76, -4.24]]}}}, "notes": {"on all the methods": ["Charges from +3 to −1 were calculated, in a supercell of 64 atoms whose images lie 11.8 Å apart. There, at one mean-value k-point, away from Γ, VASP relaxed 196 defect structures with PBEsol, and then, with r²SCAN+rVV10, the best at each charge that the defect held. A relaxation stops, often at its first step in the second functional, once it is predicted to gain under 4 meV more in the first or 8 meV in the second (16 after its first step), and that gain is counted. One that runs out of steps may have up to 50 meV left. The size correction (after Kumagai and Oba) uses a static permittivity of 17 to 22 by axis. Of the structures in PBEsol, 120 began from random places, at charges of +3, +2, +1, 0 and −1, and 68 of these came to no usable end. An earlier best structure at each such charge was also relaxed further in PBEsol, towards a tolerance of 0.2 meV. Where PBEsol left other forms near the best there, the lowest few were relaxed in r²SCAN+rVV10 too. Last, seven in PBEsol began from the best structure of a nearby charge. That stage, with its finds carried to nearby charges, lowered the first supercell's own state by 0.08 eV at +1 and 0.87 eV at −1.", "Only its likeliest places and some random ones were calculated, so a lower one may have been missed.", "A guest that takes a host atom's site, and leaves that atom between the others, can count as this defect too, but the search often misses such forms. The values aren't compared with those of the two as separate defects, which may cost less.", "Only the nearest neighbours are listed, so longer bonds may be left out.", "Every value leaves out spin–orbit coupling, which in r²SCAN+rVV10 hardly changes the host's gap.", "The host was relaxed with its symmetry kept. On a coarser k-mesh that both codes took, VASP's gap with the supercell's PAW files differs from our DFT code's in HSE06 by −0.006 eV (−0.4%), and in DD-RSH-CAM by +0.026 eV (+1.8%).", "DD-RSH-CAM's share of exact exchange comes from the electronic permittivity in r²SCAN, and wasn't made self-consistent. Fitted to the screening in the random-phase approximation on r²SCAN's bands, its inverse range is 1.24 Å⁻¹.", "The search can still miss a lower structure. In 91 settled defects of a random sample, twelve further random starting structures at each charge that they held lowered the least energy at some Fermi level by over 0.1 eV in 11, in r²SCAN's first supercell. The median of those falls was 0.4 eV (17% of the gap), and the largest 1.9 eV. Counting unstable charges too, 27 of 424 states fell by over 0.1 eV. This record's search had one more round than was tested there, and how often that still misses a structure wasn't measured.", "At a charge of +1, the search's last stage replaced its earlier state, for a gain of under 0.5 eV. That earlier state could still be the lower in a larger supercell or a hybrid.", "To scale any error here, 0.1 eV is 6.9% of this crystal's gap in HSE06. The tests and other runs of ours that the methods' notes cite mostly used earlier builds of the programs."], "on r²SCAN+rVV10": ["Aligned by the mean electrostatic potential, HSE06's valence-band top lies 0.16 eV below r²SCAN+rVV10's, and its conduction-band bottom 0.19 eV above r²SCAN+rVV10's, whose gap is 1.10 eV with the supercell's settings. Unless it is said below, a deep level stays put while those edges move, so its depth changes by that edge's shift.", "With r²SCAN+rVV10, VASP also relaxed the states that are stable or nearly so in a larger supercell, of 144 atoms whose images lie 15.6 Å apart, and corrected them likewise. That changed their energies by −0.08 eV at +2, −0.02 eV at +1, +0.07 eV at 0 and −0.02 eV at −1. In that cell they and the perfect crystal were last relaxed with four k-points in place of one, which by itself changed their energies by up to 0.01 eV, except that a state with a trapped or a widely spread carrier kept one, and takes that change from a state without it. The results include those changes, while the structures are the first cell's. Any other charge takes the change of the nearest one that was repeated. Counting from the valence-band top, the first cell alone gave (+1/−1) at 0.95 eV.", "The level (+1/−1) takes more than one electron at once (negative U), and there the charge 0 lies 0.49 eV higher by a hydrogen-like estimate.", "At a charge of +1, it has 3 Ge at 2.44 to 2.92 Å and 3 Se at 2.60 to 2.64 Å. At a charge of −1, it has 2 S at 2.47 to 2.54 Å and 2 Ge at 2.48 to 2.62 Å, and one Ge atom has moved 1.3 Å away from it.", "Where Ag has a partly filled d or f shell, its levels are less sure, since r²SCAN misplaces such a shell.", "At a charge of +3 and +2, where it isn't stable, the last carriers may be the band's own, which only so small a cell holds near the defect.", "The chemical potentials rest on energies at 0 K in r²SCAN+rVV10, by our DFT code, of the elements, the host and any competing phases, each relaxed within its symmetry and searched for lower magnetic states in small cells. Those phases were picked from lists of known and predicted crystals by earlier calculations and learned potentials' estimates, so one may have been missed. Unmeasured cells that seem to be only the host with a little of the guest weren't counted."], "on HSE06": ["Our DFT code then relaxed the perfect cell and five of the defect's structures in HSE06, on the same lattice but without dispersion forces. The perfect cell's atoms moved by up to 0.02 Å, which gained 0.02 eV, and the defect's structures were given the same moves beforehand. The valence-band top and the gap of 1.47 eV are HSE06's by our DFT code for the crystal's own cell, whose atoms were relaxed likewise, but on a k-mesh and with its symmetry kept. That widened the gap by 0.01 eV.", "At each structure's end our DFT code searched for a lower electronic state, with the net spin free. The atoms were held in that search, so it can miss a state that is lower only once they have moved. For the states that count it found none more than 0.03 eV lower.", "With r²SCAN+rVV10, VASP also relaxed the states that are stable or nearly so in a larger supercell, of 144 atoms whose images lie 15.6 Å apart, and corrected them likewise. That changed their energies by −0.08 eV at +2, −0.02 eV at +1, +0.07 eV at 0 and −0.02 eV at −1. In that cell they and the perfect crystal were last relaxed with four k-points in place of one, which by itself changed their energies by up to 0.01 eV, except that a state with a trapped or a widely spread carrier kept one, and takes that change from a state without it. HSE06 wasn't run in that cell, and its energies at those charges are given the same changes. Any other charge takes the change of the nearest one that was repeated.", "As the Fermi level rises through the gap, the defect's charge goes from +1 to −1. (+1/−1) lies 1.02 eV above the valence-band top and 0.44 eV below the conduction-band bottom. It takes more than one electron at once (negative U), and there the charge 0 lies 0.43 eV higher by a hydrogen-like estimate.", "Counting from the valence-band top, the study from r²SCAN+rVV10's energies, in HSE06's gap of 1.46 eV on r²SCAN's structure, has (+1/−1) at 0.95 eV.", "At a charge of +1, it has 3 Ge at 2.47 to 2.94 Å and 3 Se at 2.59 to 2.65 Å. At a charge of −1, it has 2 S at 2.48 to 2.53 Å and 2 Ge at 2.50 to 2.66 Å, and one Ge atom has moved 1.3 Å away from it.", "The defect's own relaxation in HSE06 gained 0.04 eV at +3, 0.03 eV at +2, 0.03 eV at +1, 0.02 eV at 0 and 0.07 eV at −1.", "Where Ag has a partly filled d or f shell, its levels are less sure, since its starting structures and spins come from semilocal functionals, and a hybrid too can misplace such a shell."], "on DD-RSH-CAM": ["Our DFT code then relaxed the perfect cell and five of the defect's structures in DD-RSH-CAM, on the same lattice but without dispersion forces. The perfect cell's atoms moved by up to 0.02 Å, which gained 0.01 eV, and the defect's structures were given the same moves beforehand. The valence-band top and the gap of 1.41 eV are DD-RSH-CAM's by our DFT code for the crystal's own cell, whose atoms were relaxed likewise, but on a k-mesh and with its symmetry kept. That hardly changed the gap. DD-RSH-CAM's share of exact exchange falls from 100% at short range to 8% at long range, which is the inverse of the crystal's electronic permittivity, and is half way between at 0.4 Å.", "At each structure's end our DFT code searched for a lower electronic state, with the net spin free. The atoms were held in that search, so it can miss a state that is lower only once they have moved. For the states that count it found none more than 0.03 eV lower.", "With r²SCAN+rVV10, VASP also relaxed the states that are stable or nearly so in a larger supercell, of 144 atoms whose images lie 15.6 Å apart, and corrected them likewise. That changed their energies by −0.08 eV at +2, −0.02 eV at +1, +0.07 eV at 0 and −0.02 eV at −1. In that cell they and the perfect crystal were last relaxed with four k-points in place of one, which by itself changed their energies by up to 0.01 eV, except that a state with a trapped or a widely spread carrier kept one, and takes that change from a state without it. DD-RSH-CAM wasn't run in that cell, and its energies at those charges are given the same changes. Any other charge takes the change of the nearest one that was repeated.", "As the Fermi level rises through the gap, the defect's charge goes from +1 to −1. (+1/−1) lies 1.02 eV above the valence-band top and 0.40 eV below the conduction-band bottom. It takes more than one electron at once (negative U), and there the charge 0 lies 0.38 eV higher by a hydrogen-like estimate.", "Counting from the valence-band top, the study from r²SCAN+rVV10's energies, in HSE06's gap of 1.5 eV, has (+1/−1) at 0.95 eV. That puts (+1/−1) 0.50 eV below HSE06's conduction-band bottom.", "At a charge of +1, it has 3 Ge at 2.49 to 2.94 Å and 3 Se at 2.61 to 2.66 Å. At a charge of −1, it has 2 S at 2.50 to 2.55 Å and 2 Ge at 2.53 to 2.67 Å, and one Ge atom has moved 1.3 Å away from it.", "The defect's own relaxation in DD-RSH-CAM gained 0.05 eV at +3, 0.04 eV at +2, 0.04 eV at +1, 0.03 eV at 0 and 0.06 eV at −1.", "Where Ag has a partly filled d or f shell, its levels are less sure, since its starting structures and spins come from semilocal functionals, and a hybrid too can misplace such a shell."]}, "run_times": ["HSE06 single point, with a search for lower states, in our DFT code (64 atoms): 949 s on 8 vCPUs (Intel Xeon).", "HSE06 relaxation, with a search for lower states, in our DFT code, 6 runs (64 to 65 atoms): 195 to 846 s each on 8 vCPUs (AMD EPYC, Intel Xeon).", "HSE06 band edges of the host in our DFT code, 2 runs (16 atoms): 47 to 88 s each on 16 vCPUs (Intel Xeon).", "HSE06 relaxation of the host's own cell in our DFT code (16 atoms): 236 s on 8 vCPUs (Intel Xeon).", "DD-RSH-CAM single point, with a search for lower states, in our DFT code (64 atoms): 412 s on 8 vCPUs (AMD EPYC).", "DD-RSH-CAM relaxation, with a search for lower states, in our DFT code, 6 runs (64 to 65 atoms): 579 to 1,213 s each on 8 vCPUs (AMD EPYC, Intel Xeon).", "DD-RSH-CAM band edges of the host in our DFT code, 2 runs (16 atoms): 44 to 118 s each on 16 vCPUs (Intel Xeon).", "DD-RSH-CAM relaxation of the host's own cell in our DFT code (16 atoms): 495 s on 8 vCPUs (Intel Xeon).", "HSE06 single point of a reference in our DFT code (1 atoms): 9 s on 8 vCPUs (AMD EPYC).", "r²SCAN+rVV10 single point, with a search for lower states, in our DFT code, 3 runs (64 to 65 atoms): 61 to 227 s each on 8 vCPUs (AMD EPYC, Intel Xeon).", "r²SCAN+rVV10 single point of a reference in our DFT code (1 atoms): 4 s on 8 vCPUs (AMD EPYC)."]}